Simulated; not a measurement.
{"formula": "CsTlO", "space_group": "C2/m", "property": "Bader charges", "method": {"name": "r²SCAN+rVV10, with Bader's analysis of the density", "program": "our DFT code", "known_error": "In our tests on over 100 crystals, our DFT code's and VASP's mean charges of an element differed by 0.01 e in the median, and by about 0.3 e at most, in perchlorates, where our DFT code's match a calculation with all the electrons."}, "notes": ["A Bader charge is not an oxidation state: in a salt it's usually smaller, and in an alloy it also counts how the atoms share the space.", "Our own script averages the atoms' charges, and gives any maximum of the density on a bond between two like atoms of a non-metal or metalloid to those atoms.", "The values leave out spin–orbit coupling.", "The remaining notes are on the crystal's structure and ground state.", "The gap in r²SCAN+rVV10 is typically 20 to 30% too narrow, by our tests."], "values": {"mean_charges_e": {"Cs": 0.77, "Tl": 0.47, "O": -1.24}, "mean_basin_volumes_Å3": {"Cs": 35.0, "Tl": 32.5, "O": 14.8}}, "structure": {"cell": {"a": 14.025, "b": 3.738, "c": 6.542, "beta": 106.33}, "sites": [["Cs", "4i", 0.1202, 0, 0.3426], ["Tl", "4i", 0.352, 0, 0.1415], ["O", "4i", 0.2477, 0, 0.7955]], "relaxed_in": "r²SCAN+rVV10", "starting_structure": "a calculated one from the Materials Project"}, "ground_state": {"method": "r²SCAN+rVV10", "program": "our DFT code", "energy_above_hull_meV_per_atom": 0, "magnetic_order": "none"}, "run_times": {"this_property": ["Our DFT code, r²SCAN+rVV10 single point with Bader charges (6 atoms, 240 k-points): 27 s on 4 vCPUs (Intel Xeon)."]}}